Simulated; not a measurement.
{"formula": "U2Os2Zn", "space_group": "Immm", "property": "electric field gradients and quadrupole couplings", "method": {"name": "r²SCAN", "program": "dft", "known_error": "These runs use the DFT code's usual PAW data, as the ground state did."}, "notes": ["The gradients are for atoms at rest. Vzz is the tensor's principal value of largest size. A coupling is the size of eQVzz/h, for the isotope's tabulated quadrupole moment Q (Stone, IAEA, INDC(NDS)-0833, 2021).", "Spin–orbit coupling is left out, which can move the gradients at and beside U and Os. In our tests it moved some heavy elements' by next to nothing, and Bi's in Bi₂Se₃ by over half.", "We haven't compared a gradient at Os with measurement, so the known error doesn't cover it.", "The gradients are those of the magnetic state, whose order, uneven filling of the orbitals or slight distortion can give a site a gradient or an asymmetry that the structure's symmetry forbids. Where it makes a site's atoms differ, the largest is given. An NQR line leaves out the hyperfine field of that order, which would split it.", "The remaining notes are on the crystal's structure and ground state.", "A partly filled 5f shell has several states in r²SCAN, and a calculation can end in one that is up to 0.1 eV per atom above the lowest, with another gap and another ranking of the magnetic orders. In our tests, r²SCAN's volumes for metals with moments on uranium ran from 4% too small to 7% too large.", "DFT can miss strong correlation in the 5f bands of uranium, so the real states at the Fermi level may be quite different.", "r²SCAN can give a metal moments that are too large, or that the real one lacks, and can choose the wrong order."], "caution": "Some of these results are doubtful; see the notes after them.", "values": {"sites": {"U": {"Vzz_1e21_V_per_m2": null}, "Os": {"Vzz_1e21_V_per_m2": 45.2, "asymmetry": 0.33, "Vzz_axis": "along c", "isotope": "189Os", "quadrupole_coupling_size_MHz": 940, "highest_NQR_line_MHz": 478}, "Zn": {"Vzz_1e21_V_per_m2": 10.4, "asymmetry": 0.47, "isotope": "67Zn", "quadrupole_coupling_size_MHz": 30.8, "highest_NQR_line_MHz": 8.88}}}, "structure": {"cell": {"a": 4.432, "b": 5.754, "c": 7.389}, "sites": [["U", "4i", 0, 0, 0.3172], ["Os", "4g", 0, 0.2483, 0], ["Zn", "2b", 0, 0.5, 0.5]], "relaxed_in": "r²SCAN", "starting_structure": "a calculated one from the Alexandria database"}, "ground_state": {"method": "r²SCAN", "program": "dft", "energy_above_hull_meV_per_atom": 0, "magnetic_order": "ferromagnetic"}, "notes_on_the_results": {"notes": ["In 10²¹ V/m², Vzz comes out as +54.7 (asymmetry 0.50) at U. That isn't given as a value, since the f shell may be partly filled, and this calculation can't be relied on for which of its orbitals are filled.", "By Löwdin's projections in the DFT code, Os's d orbitals hold 6.95 electrons, and dxy + dx²−y² − (dxz + dyz)/2 − dz² is −0.13, with z along the axis of Vzz. These counts move charge from anions to cations, so they compare only between sites with like neighbours, and to about 0.03 electron. A positive imbalance makes Vzz more positive, but uneven p orbitals, which aren't counted, often outweigh it.", "At Zn, a coarser mesh of k-points may change the gradient by up to a quarter, or by 0.04 × 10²¹ V/m² where it is small.", "The remaining notes are on the crystal's structure and ground state.", "The ground state's moments on uranium are the spins alone, without the orbital moments that spin–orbit coupling brings. The real moments on uranium, and their order, may be quite different, and in many such metals they vanish."]}, "run_times": {"this_property": ["r²SCAN single point with electric field gradients (5 atoms, 4,800 k-points, spin-polarised): 59 s on 16 vCPUs (Intel Xeon).", "r²SCAN single point with electric field gradients on a coarser k-mesh as a check (5 atoms, 2,025 k-points, spin-polarised): 2.3 min on 4 vCPUs (Intel Xeon).", "r²SCAN single point (5 atoms, 1,152 k-points, spin-polarised): 72 s on 4 vCPUs (AMD EPYC).", "Together these used 30 vCPU-minutes."]}}